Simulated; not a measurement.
{"formula": "C2H5LiS", "space_group": "P2_1/c", "property": "spin–orbit splittings at the band edges", "method": {"name": "r²SCAN with spin–orbit coupling", "program": "dft", "known_error": "In our tests on 11 semiconductors with no atom heavier than tellurium, r²SCAN's split-off energies were typically 5% under the measured ones (in Carrier and Wei, arXiv:cond-mat/0403409), while its gaps are usually too narrow, and its spin splittings have had only one test against measurement (Sakano et al., arXiv:1205.3005)."}, "notes": ["The bands, and so the gap, were made self-consistent with spin–orbit coupling, with no atom moved.", "The crystal has an inversion, which with time reversal keeps every level twofold, so no band's spins are split.", "Coordinates of k are in the reciprocal axes of the conventional cell.", "The remaining notes are on the crystal's structure and ground state.", "The gap in r²SCAN+rVV10 is typically 20 to 30% too narrow, by our tests."], "structure": {"cell": {"a": 8.008, "b": 5.092, "c": 9.616, "beta": 102.57}, "sites": [["Li", "4e", 0.0062, 0.1473, 0.4034], ["C", "4e", 0.1869, 0.6907, 0.9696], ["C", "4e", 0.3421, 0.0861, 0.8149], ["H", "4e", 0.2579, 0.7295, 0.5715], ["H", "4e", 0.2722, 0.5502, 0.9331], ["H", "4e", 0.3096, 0.2388, 0.7335], ["H", "4e", 0.4181, 0.171, 0.9126], ["H", "4e", 0.4151, 0.5675, 0.276], ["S", "4e", 0.1423, 0.5497, 0.3452]], "relaxed_in": "r²SCAN+rVV10", "starting_structure": "a measured one from the Crystallography Open Database"}, "values": {"r²SCAN_gap_without_the_coupling_eV": 3.67, "r²SCAN_gap_with_the_coupling_eV": 3.67, "valence_top_at": "zone-boundary point k = (0.5, 0.5, 0)", "conduction_bottom_at": "zone-boundary point k = (0.5, 0, 0)", "valence_spin_splitting_meV": 0, "valence_spin_splitting_coefficient_α_eV_Å": 0, "conduction_spin_splitting_meV": 0, "conduction_spin_splitting_coefficient_α_eV_Å": 0}, "ground_state": {"method": "r²SCAN+rVV10", "program": "dft", "energy_above_hull_meV_per_atom": 265, "magnetic_order": "none"}, "notes_on_the_results": {"notes": ["Without the coupling, neither edge is a threefold level that lies clear of the other bands, so no split-off energy is given.", "The remaining notes are on the crystal's structure and ground state.", "Its volume ends 6% smaller than in the measured structure from which it began. The calculation leaves out thermal and zero-point expansion."]}, "run_times": {"this_property": ["r²SCAN single point (36 atoms, 24 k-points): 9 s on 4 vCPUs (AMD EPYC).", "r²SCAN single point (36 atoms, 100 k-points): 8 s on 16 vCPUs (AMD EPYC).", "r²SCAN single point with band energies, 3 runs (36 atoms, 24 k-points): from 8 s (bands at 44 k-points) to 12 s (bands at 79 k-points) on 16 vCPUs (AMD EPYC), summing to 28 s.", "r²SCAN+SOC single point with band energies (36 atoms, 24 k-points, with a search for the band edges over many further k-points): 13 s on 16 vCPUs (AMD EPYC).", "Together these used 14 vCPU-minutes."]}}